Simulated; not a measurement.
{"formula": "SmCdTl", "space_group": "P6_3/mmc", "property": "phonon-limited electrical resistivity", "method": {"name": "An attempt at harmonic phonons and their coupling to each spin's electrons by linear response in PBEsol, without spin–orbit coupling", "program": "our DFT code", "known_error": "It leaves out magnons and disorder of the spins, and in our tests it gave 0.24 to 0.79 times the measured resistivities of seven magnets that are ordered at 300 K, and Fe's current a polarisation of 21%, against 77% measured in a film (arXiv:2412.20531), but no crystal in those tests has 4f moments."}, "notes": ["It's in PBEsol since we don't run r²SCAN's linear response on magnets.", "The remaining notes are on the crystal's structure and ground state.", "A real form can lie above another if it is made at high pressure or temperature. DFT can also misrank two forms, as r²SCAN puts rutile above anatase, and hcp Co above bcc.", "Sm is calculated as trivalent, with its 4f electrons held in the core, so their moment and levels are left out. Its PAW file is pslibrary's, regenerated with an added f projector that was set by agreement with VASP.", "The ground state's values with spin–orbit coupling are our DFT code's without it, plus the changes that VASP finds in r²SCAN, since our DFT code can't add it with our PAW files that hold 4f electrons in the core."], "caution": "The crystal's structure or ground state is in some doubt; see the notes after the results.", "values": {"resistivity_300K_microohm_cm": null}, "structure": {"cell": {"a": 4.934, "c": 7.409}, "sites": [["Sm", "2a", 0, 0, 0], ["Cd", "2c", "1/3", "2/3", 0.25], ["Tl", "2d", "1/3", "2/3", 0.75]], "relaxed_in": "r²SCAN", "starting_structure": "a calculated one from the Materials Project"}, "ground_state": {"method": "r²SCAN", "program": "our DFT code", "energy_above_hull_meV_per_atom": 58, "magnetic_order_without_4f_moments": "antiferromagnetic"}, "notes_on_the_results": {"notes": ["No value is given. PBEsol loses its moments, so the response would be of another state than the ground state's. Either state may be the real one.", "The remaining notes are on the crystal's structure and ground state.", "The crystal lies 58 meV per atom above another structure of this formula, one from OQMD in space group P6_3mc.", "Only some starts reach its moments, and DFT often gives such a metal moments that the real one lacks, so this one's may not be real. In the real crystal, ordered 4f spins can induce such weak moments, and set their order."]}, "run_times": {"this_property": ["Our DFT code, PBEsol single point, 2 runs (12 atoms): 28 s (45 k-points, spin-polarised) and 43 s (280 k-points) on 4 vCPUs (Intel Xeon).", "Our DFT code, PBEsol single point (12 atoms, 280 k-points, spin-polarised): 35 s on 16 vCPUs (Intel Xeon).", "Our DFT code, PBEsol relaxation (12 atoms, 144 k-points, 6 steps): 42 s on 16 vCPUs (Intel Xeon).", "Together these used 25 vCPU-minutes."]}}